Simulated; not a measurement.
{"material": "amorphous SiO₂/largely crystalline HfO₂ with an oxide layer of 75% Sr and 25% Ti", "family": "dipole layers between amorphous silica and largely crystalline hafnia", "design": {"dopant": "Ti", "codopant": "Sr", "share": 75}, "added_cations_1e14_per_cm2": {"Sr": 5.44, "Ti": 1.81}, "method": "Learned potentials made this structure. NEP89 quenched the two films, and PET-MAD relaxed them, and then, with every mass set to 25 u, melted the middle of the stack at 5000 K, held it at 3200 K for 4.5 ps, cooled it to 1400 K in 9 ps and then to 100 K, and relaxed it. r²SCAN at 500 eV (PAW, Γ point, dipole correction) then relaxed it for up to 12 steps, towards 0.12 eV/Å. Atoms tagged 0 stayed where the potentials put them, and those tagged 2 moved as one body. The undoped stacks' and crystalline oxides' values were calculated beforehand in the DFT code, with the same PAW files. A threshold shift is the vacuum step of a blank, which is the same stack with a layer of HfO₂, less this stack's.", "check_against_measurements": "This method missed its check: for six elements, differences between mean shifts were 0.32 V off, where 0.25 was allowed and predicting no change gives 0.44. That supports a large change's direction, and not its size. The other quantities are unchecked. Measured with Sr alone, in other stacks: the most negative of five caps of unknown dose (Kirsch et al., Applied Physics Letters, 2008), whose shifts were 0.25 to 0.6 V in size (Sivasubramani et al., VLSI Symposium 2007). Measured with Ti alone, in other stacks: about +0.25 V for 1 nm of its oxide (Maeng et al., Applied Physics Letters 96, 082905, 2010).", "limits": "There is no silicon channel, gate metal or fixed charge, and the layer was put at the interface by hand. The potentials have no explicit long-range electrostatics. PET-MAD's energies favour large dipoles more than r²SCAN's do, so it probably exaggerates differences between layers. The slab's free faces can set its gap. The melt's height is fixed by an assumed volume for each oxide, which the added thickness mostly repeats.", "note": "This is one small glass. Its step scatters from glass to glass by 0.6 to 1.2 V, depending on the layer, so only the mean of many is a prediction. A state's shares are as the DFT code divides it among the atoms, and another division would give other shares.", "zero_of_the_shifts": "The blank only adds HfO₂ to HfO₂, which should shift nothing, yet its vacuum step lies 0.26 ± 0.05 V from that of the stack with no layer, for an unknown cause. So the zero of these shifts is unsure by about that much, and those from the blank were mostly more negative than the measured ones.", "threshold_shift_of_all_cells_V": {"mean": -0.927, "standard_error": 0.08, "cells": 128, "mean_from_the_stack_with_no_layer": -0.662}, "r2SCAN": {"vacuum_step_hafnia_less_silica_eV": -0.313, "slab_gap_eV": 3.868, "highest_filled_state_shares": {"Si": 0.0, "O": 0.95, "Hf": 0.05, "Ti": 0.0, "Sr": 0.0}, "lowest_empty_state_shares": {"Si": 0.01, "O": 0.21, "Hf": 0.01, "Ti": 0.76, "Sr": 0.01}, "threshold_shift_V": -1.381, "largest_force_left_eV_per_angstrom": 0.09, "dopants": {"Sr": {"effective_coordination_number": 5.26, "oxygen_bond_angstrom": 2.559, "share_of_its_oxygens_on_Si": 0.67, "share_of_its_oxygens_on_Hf": 0.38}, "Ti": {"effective_coordination_number": 4.16, "oxygen_bond_angstrom": 1.857, "share_of_its_oxygens_on_Si": 0.33, "share_of_its_oxygens_on_Hf": 0.56}}, "Si_O_Si_bridges": 42, "oxygens_on_one_Si": 12, "O_O_bonds": 0}, "structure_from_the_learned_potentials": {"cell_angstrom": [10.5, 10.5, 29.0], "elements": "Si O O O O O Si O O O O O Si Si O Si O O O Si O O O Si O Si Si Si O O Si Si O Si Si Si O O O Si Si O Si O O Si O O O O O Si O Si O O O O Si O Si O Si O O O O O O O O O O O O O O O Hf Hf O O O O O Hf Hf Hf Hf O O O O O O O Hf O Hf Hf O Hf O Hf Hf O O O O O Hf O O O O O O Hf O O O Hf O O Hf Hf O Hf O O Hf O Hf Hf O Hf O O O O O O Hf Hf O Ti Sr O O O O Sr Ti O Sr O Sr O O Sr O Sr", "tags": "110111110011111110000100100001110110001000001000001010101010001011100111111222121221212111212211212222212221112112122112121111122212212211122211111111111111111111", "positions_angstrom": [[9.693, 0.907, 11.812], [2.581, 5.226, 16.007], [5.498, 1.942, 7.9], [4.902, 10.003, 11.572], [8.098, 1.364, 12.061], [5.296, 7.591, 11.828], [2.705, 6.98, 9.488], [3.495, 0.122, 18.185], [8.62, 5.064, 6.801], [3.021, 6.167, 8.107], [3.923, 1.477, 12.75], [8.325, 3.858, 11.288], [4.994, 8.664, 10.684], [7.344, 2.833, 12.155], [0.608, 4.297, 14.401], [7.423, 6.83, 15.438], [5.112, 5.23, 12.436], [2.45, 4.68, 5.898], [6.457, 4.384, 8.13], [3.416, 8.642, 6.362], [3.221, 0.674, 7.54], [8.284, 5.783, 9.342], [1.993, 8.897, 7.158], [6.089, 3.212, 7.078], [7.535, 6.28, 11.802], [8.752, 9.887, 7.423], [2.376, 6.126, 6.592], [6.188, 8.374, 7.913], [5.011, 3.895, 6.075], [3.86, 1.594, 10.017], [1.713, 5.421, 14.67], [4.343, 2.289, 11.418], [9.232, 0.253, 6.123], [8.61, 5.448, 10.911], [3.564, 5.141, 11.999], [0.744, 7.982, 7.684], [3.233, 3.182, 7.893], [9.786, 8.64, 7.595], [1.183, 7.572, 9.249], [7.53, 5.58, 7.917], [8.826, 3.444, 6.702], [0.48, 1.343, 7.741], [0.002, 1.269, 6.181], [3.533, 9.895, 5.331], [2.856, 6.022, 10.803], [3.462, 3.5, 6.294], [7.404, 2.807, 6.231], [4.726, 8.61, 7.295], [8.807, 0.345, 8.742], [3.287, 2.171, 5.387], [6.283, 3.647, 17.986], [3.953, 1.818, 8.442], [5.057, 10.219, 14.371], [2.821, 0.724, 5.934], [3.352, 3.613, 11.49], [9.991, 2.781, 5.774], [5.903, 2.66, 11.362], [9.069, 2.975, 8.244], [6.167, 6.477, 12.579], [6.768, 6.92, 7.495], [9.789, 1.638, 8.801], [0.836, 6.633, 6.754], [4.116, 10.332, 13.011], [7.237, 9.408, 7.249], [2.684, 9.64, 13.11], [10.209, 1.756, 10.379], [0.023, 1.627, 13.006], [3.229, 7.18, 5.681], [1.272, 0.677, 5.42], [10.096, 5.814, 11.347], [7.149, 3.318, 13.659], [6.121, 8.648, 9.516], [0.803, 5.496, 19.359], [8.816, 5.344, 19.991], [8.842, 1.901, 19.914], [9.922, 5.343, 23.619], [1.865, 5.348, 23.659], [7.433, 3.6, 21.851], [2.252, 1.846, 18.381], [0.717, 0.093, 23.239], [8.568, 0.056, 18.049], [9.96, 3.592, 21.662], [1.866, 8.842, 23.659], [6.146, 7.043, 18.087], [4.667, 5.354, 23.6], [10.106, 0.116, 19.47], [3.298, 8.847, 22.124], [10.202, 3.63, 19.483], [2.388, 5.176, 18.063], [3.523, 8.834, 19.968], [4.668, 1.854, 23.602], [3.552, 1.884, 20.012], [9.959, 7.094, 21.663], [4.708, 7.099, 21.642], [0.987, 0.237, 17.856], [3.634, 3.537, 17.999], [8.55, 5.35, 22.147], [3.529, 5.257, 19.928], [8.55, 1.85, 22.146], [0.718, 7.095, 23.241], [7.436, 7.102, 21.851], [5.958, 0.102, 23.234], [4.667, 8.852, 23.598], [2.238, 8.893, 18.184], [0.719, 3.594, 23.241], [2.179, 0.094, 21.841], [4.707, 3.598, 21.646], [6.085, 1.705, 19.531], [10.098, 9.291, 15.123], [1.085, 3.479, 17.888], [5.96, 3.601, 23.234], [8.831, 3.666, 17.959], [8.768, 8.836, 19.952], [7.107, 5.352, 23.663], [6.072, 8.872, 19.772], [2.182, 3.598, 21.844], [9.923, 8.85, 23.618], [7.378, 8.765, 18.199], [6.452, 6.848, 14.108], [1.869, 1.844, 23.658], [7.437, 1.925, 16.147], [5.96, 7.102, 23.231], [6.035, 5.314, 19.882], [8.698, 7.074, 18.026], [4.782, 7.065, 19.549], [7.395, 5.386, 18.38], [3.534, 1.48, 15.994], [3.299, 1.847, 22.127], [7.11, 1.854, 23.669], [7.432, 0.104, 21.852], [4.949, 3.557, 19.558], [7.107, 8.853, 23.664], [3.298, 5.349, 22.126], [4.95, 0.027, 19.559], [2.179, 7.097, 21.839], [8.55, 8.853, 22.145], [0.792, 8.864, 19.668], [7.072, 5.443, 16.223], [0.834, 1.854, 19.821], [4.706, 0.1, 21.645], [9.927, 1.844, 23.615], [9.958, 0.09, 21.66], [10.109, 7.176, 19.47], [7.592, 1.946, 18.122], [2.931, 9.25, 16.201], [4.305, 10.392, 16.254], [1.403, 0.445, 14.777], [9.001, 6.573, 15.065], [5.876, 10.218, 17.49], [3.612, 8.258, 9.901], [0.694, 7.597, 17.431], [7.655, 10.428, 14.821], [10.358, 7.69, 15.749], [7.356, 8.322, 16.079], [0.723, 8.03, 12.211], [9.861, 9.843, 11.738], [5.367, 3.412, 15.674], [1.106, 6.958, 14.587], [2.643, 5.397, 13.279], [8.93, 3.857, 15.338], [3.266, 7.07, 18.141], [0.651, 3.709, 12.0]]}, "structure_after_r2SCAN": {"cell_angstrom": [10.5, 10.5, 29.0], "elements": "Si O O O O O Si O O O O O Si Si O Si O O O Si O O O Si O Si Si Si O O Si Si O Si Si Si O O O Si Si O Si O O Si O O O O O Si O Si O O O O Si O Si O Si O O O O O O O O O O O O O O O Hf Hf O O O O O Hf Hf Hf Hf O O O O O O O Hf O Hf Hf O Hf O Hf Hf O O O O O Hf O O O O O O Hf O O O Hf O O Hf Hf O Hf O O Hf O Hf Hf O Hf O O O O O O Hf Hf O Ti Sr O O O O Sr Ti O Sr O Sr O O Sr O Sr", "tags": "110111110011111110000100100001110110001000001000001010101010001011100111111222121221212111212211212222212221112112122112121111122212212211122211111111111111111111", "positions_angstrom": [[9.51, 0.919, 11.753], [2.484, 5.103, 15.755], [5.498, 1.942, 7.9], [4.832, 10.035, 11.474], [7.907, 1.366, 11.806], [5.142, 7.577, 11.716], [2.662, 7.015, 9.452], [3.266, -0.082, 17.866], [8.62, 5.064, 6.801], [3.021, 6.167, 8.107], [3.95, 1.565, 12.676], [8.257, 3.871, 11.15], [4.917, 8.694, 10.606], [7.206, 2.851, 11.928], [0.457, 4.204, 14.224], [7.273, 6.657, 15.176], [5.006, 5.168, 12.202], [2.45, 4.68, 5.898], [6.457, 4.384, 8.13], [3.416, 8.642, 6.362], [3.221, 0.674, 7.54], [8.327, 5.826, 9.291], [1.993, 8.897, 7.158], [6.089, 3.212, 7.078], [7.41, 6.293, 11.657], [8.752, 9.887, 7.423], [2.376, 6.126, 6.592], [6.188, 8.374, 7.913], [5.011, 3.895, 6.075], [3.767, 1.495, 9.977], [1.572, 5.312, 14.47], [4.271, 2.315, 11.286], [9.232, 0.253, 6.123], [8.559, 5.47, 10.862], [3.451, 5.088, 11.839], [0.744, 7.982, 7.684], [3.233, 3.182, 7.893], [9.786, 8.64, 7.595], [1.133, 7.577, 9.238], [7.53, 5.58, 7.917], [8.826, 3.444, 6.702], [0.48, 1.343, 7.741], [0.002, 1.269, 6.181], [3.533, 9.895, 5.331], [2.753, 6.064, 10.746], [3.462, 3.5, 6.294], [7.404, 2.807, 6.231], [4.726, 8.61, 7.295], [8.807, 0.345, 8.742], [3.287, 2.171, 5.387], [6.068, 3.454, 17.633], [3.953, 1.818, 8.442], [4.91, 10.155, 14.189], [2.821, 0.724, 5.934], [3.23, 3.592, 11.253], [9.991, 2.781, 5.774], [5.801, 2.731, 11.071], [9.069, 2.975, 8.244], [6.017, 6.43, 12.4], [6.768, 6.92, 7.495], [9.789, 1.638, 8.801], [0.836, 6.633, 6.754], [3.982, 10.393, 12.86], [7.237, 9.408, 7.249], [2.511, 9.791, 12.878], [10.191, 1.745, 10.374], [-0.295, 1.663, 13.013], [3.229, 7.18, 5.681], [1.272, 0.677, 5.42], [10.029, 5.82, 11.346], [6.931, 3.315, 13.416], [6.101, 8.655, 9.503], [0.572, 5.304, 19.035], [8.587, 5.141, 19.624], [8.609, 1.708, 19.536], [9.675, 5.15, 23.241], [1.618, 5.156, 23.28], [7.186, 3.407, 21.472], [2.056, 1.671, 17.98], [0.47, -0.1, 22.861], [8.365, -0.128, 17.66], [9.712, 3.399, 21.284], [1.619, 8.649, 23.28], [5.955, 6.871, 17.733], [4.42, 5.162, 23.222], [9.896, -0.06, 19.081], [3.05, 8.654, 21.746], [9.979, 3.436, 19.116], [2.174, 4.994, 17.772], [3.296, 8.644, 19.604], [4.421, 1.661, 23.224], [3.319, 1.702, 19.635], [9.712, 6.901, 21.284], [4.461, 6.906, 21.264], [0.77, 0.052, 17.435], [3.423, 3.352, 17.642], [8.303, 5.157, 21.768], [3.299, 5.065, 19.57], [8.303, 1.657, 21.768], [0.47, 6.902, 22.863], [7.188, 6.909, 21.473], [5.711, -0.09, 22.856], [4.42, 8.659, 23.22], [2.032, 8.687, 17.844], [0.472, 3.401, 22.863], [1.932, -0.098, 21.462], [4.46, 3.405, 21.268], [5.858, 1.516, 19.174], [9.918, 9.087, 14.762], [0.869, 3.312, 17.525], [5.713, 3.408, 22.855], [8.616, 3.47, 17.594], [8.542, 8.647, 19.573], [6.86, 5.159, 23.285], [5.85, 8.679, 19.442], [1.935, 3.405, 21.466], [9.675, 8.658, 23.24], [7.183, 8.583, 17.886], [6.223, 6.769, 13.932], [1.622, 1.651, 23.28], [7.221, 1.745, 15.793], [5.713, 6.909, 22.853], [5.799, 5.129, 19.517], [8.506, 6.866, 17.67], [4.581, 6.886, 19.186], [7.183, 5.189, 18.042], [3.215, 1.319, 15.762], [3.052, 1.654, 21.748], [6.863, 1.661, 23.29], [7.184, -0.089, 21.474], [4.724, 3.36, 19.197], [6.86, 8.66, 23.286], [3.051, 5.156, 21.748], [4.734, -0.166, 19.218], [1.932, 6.904, 21.461], [8.302, 8.66, 21.767], [0.568, 8.696, 19.301], [6.907, 5.258, 15.916], [0.605, 1.654, 19.417], [4.459, -0.093, 21.267], [9.68, 1.651, 23.237], [9.711, -0.102, 21.281], [9.898, 6.984, 19.12], [7.363, 1.762, 17.77], [2.74, 9.063, 15.864], [4.071, 10.239, 15.993], [1.123, 0.338, 14.666], [8.818, 6.368, 14.71], [5.662, 10.037, 17.177], [3.55, 8.311, 9.802], [0.494, 7.377, 17.113], [7.496, 10.245, 14.532], [10.124, 7.505, 15.46], [7.275, 8.161, 15.793], [0.582, 8.062, 12.128], [9.675, 9.858, 11.708], [5.14, 3.267, 15.34], [0.959, 6.835, 14.35], [2.538, 5.224, 13.124], [8.764, 3.658, 15.04], [3.068, 6.891, 17.797], [0.556, 3.666, 11.888]]}, "run_times": ["melt and quench of 2 cells with the learned potential PET-MAD, 64 runs (162 atoms): 2,042 to 5,028 s each on 4 vCPUs (AMD EPYC, Intel Xeon).", "r²SCAN relaxation, 128 runs (162 atoms): 118 to 1,230 s each on 16 vCPUs (AMD EPYC, Intel Xeon).", "HSE06 single point, 4 runs (162 atoms): 370 to 527 s each on 16 vCPUs (AMD EPYC)."]}